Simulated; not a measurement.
{"formula": "KBePO4", "space_group": "Pna2_1", "property": "point defect", "of": {"defect": "Al on Be's site"}, "method": {"name": "DD-RSH-CAM supercell at one k-point, with the atoms held where r²SCAN left them after a search in PBEsol, and corrected for its size", "program": "VASP 6.6.1, with our DFT code for the band gap and the permittivities, and pydefect 0.10.1 for the correction", "known_error": "Seventeen donors' levels were 0.19 eV from measured ones on average, but the six deeper than 0.1 eV were 0.4 off and the worst 1.7."}, "notes": ["Charges from +1 to −1 were calculated, in a supercell of 56 atoms whose images lie 9.7 Å apart. There, at one mean-value k-point, away from Γ, VASP relaxed twelve defect structures with PBEsol, and then, with r²SCAN, the best at each charge that the defect held. A relaxation stops, often at its first step in the second functional, once it is predicted to gain under 4 meV more in the first or 8 meV in the second, and that gain is counted. One that runs out of steps may have up to 50 meV left. The size correction (after Kumagai and Oba) uses a static permittivity of 6.0 to 7.0 by axis.", "Only the nearest neighbours are listed, so longer bonds may be left out.", "In our tests on nine oxides of Zn, Cd or main-group metals, DD-RSH-CAM's gap was always wider than the measured one, by 0.7 eV on average. So this gap may be too wide, and levels may lie nearer one edge or both than is given.", "The remaining notes are on the crystal's structure and ground state.", "The gap in r²SCAN is typically 20 to 30% too narrow, by our tests."], "caution": "Some of these results are doubtful; see the notes after them.", "values": {"host_band_gap_eV": 10.13, "stable_charges": [1, -1], "transition_levels": [{"charges": "+1/-1", "above_valence_band_eV": 8.04, "below_conduction_band_eV": 2.1}]}, "structure": {"cell": {"a": 8.342, "b": 8.503, "c": 4.93}, "sites": [["K", "4a", 0.0019, 0.2133, 0], ["Be", "4a", 0.1836, 0.4113, 0.5112], ["P", "4a", 0.191, 0.5813, 0.0126], ["O", "4a", 0.009, 0.5914, 0.0126], ["O", "4a", 0.241, 0.2388, 0.6096], ["O", "4a", 0.2474, 0.043, 0.2255], ["O", "4a", 0.2486, 0.4513, 0.2085]], "relaxed_in": "r²SCAN", "starting_structure": "a measured one from the Crystallography Open Database"}, "ground_state": {"method": "r²SCAN", "program": "our DFT code", "energy_above_hull_meV_per_atom": 0, "magnetic_order": "none"}, "notes_on_the_results": {"notes": ["VASP then ran DD-RSH-CAM on three of the defect's structures and on the perfect cell, with the atoms held. Those are the states that were stable in r²SCAN or might become so, and the hybrid hasn't tested any other charge. The valence-band top is the perfect cell's highest level, moved by r²SCAN's step from its k-point to the true top, and the gap of 10.1 eV is DD-RSH-CAM's by our DFT code. DD-RSH-CAM's share of exact exchange falls from 100% at short range to 42% at long range, which is the inverse of the crystal's electronic permittivity, and is half way between at 0.3 Å.", "As the Fermi level rises through the gap, the defect's charge goes from +1 to −1. (+1/−1) lies 8.04 eV above the valence-band top and 2.10 eV below the conduction-band bottom. It takes more than one electron at once (negative U), and there the charge 0 lies 0.23 eV higher.", "Counting from the valence-band top, the study from r²SCAN's energies, in HSE06's gap of 7.2 eV, has (+1/−1) at 5.62 eV. That puts (+1/−1) 1.59 eV below HSE06's conduction-band bottom.", "At a charge of +1, it has 4 O at 1.71 to 1.74 Å, where Be had 4 O at 1.61 to 1.64 Å. At a charge of −1, it has 4 O at 1.69 to 1.90 Å, where Be had 4 O at 1.61 to 1.64 Å, and lies 0.4 Å off the site, and one O atom has moved 1.9 Å off its site.", "At a charge of −1, DD-RSH-CAM leaves a force of 1.7 eV/Å, net of any in the perfect cell, on an atom, so that state might gain up to some tenths of an eV by relaxing.", "At a charge of −1 at least one starting structure didn't settle, or rearranged the whole cell, and is left out."]}, "run_times": {"this_property": ["Our DFT code, r²SCAN DFPT permittivity and Born charges with their ground state (28 atoms, 24 k-points, further k-points of its own for the field's response): 17 s on 16 vCPUs (AMD EPYC).", "Our DFT code, RPA@r²SCAN dielectric matrix at one q-point with its ground state (28 atoms, 2 k-points, 1,459 empty bands, 150 eV screening cutoff): 43 s on 16 vCPUs (Intel Xeon).", "Our DFT code, DD-RSH-CAM single point (28 atoms, 16 k-points): 57 s on 16 vCPUs (AMD EPYC).", "Our DFT code, r²SCAN single point (28 atoms, 24 k-points): 12 s on 4 vCPUs (AMD EPYC).", "Our DFT code, HSE06 single point (28 atoms, 16 k-points): 62 s on 16 vCPUs (AMD EPYC).", "Our DFT code, r²SCAN single point with band energies (28 atoms, 54 k-points, bands at 4 k-points): 21 s on 4 vCPUs (AMD EPYC).", "Our DFT code, r²SCAN DFPT Γ-point phonons, permittivity and Born charges with their ground state (28 atoms, 24 k-points, further k-points of its own for the field's response): 67 s on 16 vCPUs (AMD EPYC).", "pydefect, finite-size charge corrections, 13 runs: 2 to 3 s each on 4 vCPUs, summing to 27 s.", "Its runs, timed or not, include those on the perfect crystal, and the semilocal search for the defect's structures."]}}